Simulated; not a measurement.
{"property": "core-level binding energies and their shifts (XPS)", "surface": "bare cubic TaN(100), distorted", "species": "SiHMe3 (trimethylsilane), adsorbed whole. 1 of its H is bonded to 1 Ta of the surface.", "series": ["Core levels after adsorption of trimethylsilyl compounds, Me3SiX, on bare cubic TaN(100), distorted, changing the group X"], "slab": "The slab was cut from the bulk crystal, with 3 atomic layers. The lowest is held at the bulk's places. The best arrangements from annealing with the learned potential PET-MAD-S were at most 0.01 eV lower in DFT. Here its cell has 48 Ta, 48 N, Si, 10 H and 3 C in all, on 1.54 nm², which makes 0.65 of the added species per nm². Real cubic TaN has vacancies. This perfect, thin slab distorts, which lifts one top N in four and lowers the energy by about 0.17 eV for each top Ta. That pattern is this cell's, not a measured one, and an adsorbate can change it. The clean face is metastable, as a rearranged form of a slab of 64 atoms lies about 0.9 eV lower in r²SCAN+rVV10.", "definition": "A binding energy is the energy that takes one electron out of that atom's core shell, with the other electrons relaxed and the nuclei held, as in the main line of an X-ray photoelectron spectrum (XPS). It counts from the Fermi level. For a shift from a gas, the clean face's work function is added. A shift is this line less the other, so that a positive one is a higher binding energy. Its initial-state part is the change in the depth of the shell's Kohn–Sham level without a hole, and its final-state part is the rest, which is negative where the hole is better screened. Satellites, multiplets and vibrations are left out.", "method": "Plane-wave PAW DFT in VASP 6.6.1, in r²SCAN, RPBE and PBEsol, all on that one structure, with a cutoff of 450 eV, real-space projectors, Gaussian smearing of 0.15 eV, a Γ-centred 3×3 mesh, and the Coulomb kernel cut off across the vacuum. The PAW files are Ta_pv, N_GW, Si_GW, H and C. Each energy is the difference of two self-consistent total energies, with and without the hole (ΔSCF). The hole is spherical and has no spin, and the rest of the core is frozen. The runs have no spin. The electron goes to the Fermi level. Our own classical correction, for a charge and its mirror image with the calculated dipole, takes out the repulsion of the hole's periodic images. Charges are Bader's, from critic2, and count the hole's own. They're only a rough guide to a shift, since a hole makes its atom's basin swell, and the border between two atoms of one element moves easily. So a species' gain of Bader electrons overstates what the hole draws from the slab, most of all where its atom is bonded to the surface. A bond here is a distance within about 0.4 Å of the sum of two covalent radii.", "scale": "The calculation gives only differences, so each functional is made to match one measured line of each element, which no shift depends on: Si 2p3/2 at 107.1 eV in SiH4 gas (our estimate from the 107.3 eV that Ozaki et al., 2016 give for Si 2p, which we take for the doublet's centre); C 1s at 290.84 eV in CH4 gas (as given by Wang and Chong, 2025); Ta 4f7/2 at 21.6 eV from the Fermi level in tantalum (as given by the X-Ray Data Booklet); N 1s at 405.52 eV in NH3 gas (as given by Jana and Herbert, 2023).", "known_errors": "Our lab check was on faces of metals, clean and with atoms or small molecules. r²SCAN missed 19 measured shifts of the substrate's own top atoms by 0.07 eV on average, or 20% of their mean size (RPBE by 0.06 eV and PBEsol by 0.06 eV), and by 0.1 at most, and had the right sign in 15 of the 15 of 0.2 eV or more. It missed 34 binding energies by 0.20 eV on average, or 0.05% (RPBE by 0.26 eV and PBEsol by 0.27 eV), and by 0.7 at most. In a change of those from one species or surface to another it missed by 0.29 eV, or 23% of the changes' mean size. That met our own marks. It had no case like this one, with such a species on this sort of substrate, so these values' errors may be larger. The scale of Ta is set in a metallic crystal, and carries over to other materials less well. On such scales r²SCAN's binding energies of gases were off from measurements by -0.1 to +0.1 eV for Sn, -1.2 to -0.3 eV for Ti, -1.1 to -0.3 eV for Cr, +0.3 to +0.4 eV for Fe and +0.2 to +0.9 eV for Co (at most 0.3%), and no other element was tested. A distance between such a line and another element's has that error too, and shifts between like compounds should be surer. On the molecules by which we chose the PAW files, r²SCAN's shifts differed on average from those of all-electron PySCF, whose whole core relaxes, by 0.18 eV for Si (7%; 6 molecules; 0.11 eV in the final-state part alone), 0.05 eV for C (1%; 10 molecules; 0.03 eV in the final-state part alone), 0.19 eV for Ta (6%; 3 molecules; 0.07 eV in the final-state part alone) and 0.04 eV for N (1%; 8 molecules; 0.02 eV in the final-state part alone). In tests on Al, Cu or Ru, a line moved by 0.02 eV on average and 0.07 at most with the holes twice as far apart, at the same coverage (6 holes, in PBEsol); by 0.01 eV on average and 0.02 at most with a finer k-mesh (6 holes, in PBEsol); by 0.04 eV on average and 0.14 at most with a cutoff of 600 eV and exact projectors (6 holes, in r²SCAN). At the top of a tall species the holes' distance moved one by 0.11 eV. No thicker slab of a metal was tested. No shift of a surface species from a free molecule was checked against measurements, and such a one also has the error of the face's vacuum level. The lines are for this coverage, and include the field of the species in the other cells. In three PBEsol tests outside metals, a quarter of the coverage moved a line by 0.14 to 0.37 eV, or 14 to 27% of the species' change to the vacuum level. A line also depends on its structure: bonds 0.02 Å shorter moved one molecule's Hf 4f by 0.22 eV.", "substrate": {"about": "Its own lines are of a hole in a supercell of 128 atoms of the bulk crystal, at the slab's calculated lattice. The scales' crystals have lattices of their own, so even a pure metal's line can differ a little from the one that sets its scale.", "doubt": "Ta's levels in the clean slab's middle lie 0.8 eV higher than the bulk's, from the Fermi level in r²SCAN. So the slab is probably too thin, or too distorted, and its lines and shifts may be off by as much.", "binding_energy_eV": {"Ta 4f7/2": {"r²SCAN": 24.02, "RPBE": 23.92, "PBEsol": 23.89}, "N 1s": {"r²SCAN": 398.42, "RPBE": 398.45, "PBEsol": 398.64}}, "clean_face's_work_function_eV": {"r²SCAN": 3.28, "RPBE": 3.18, "PBEsol": 3.49}, "work_function_with_the_species_in_r²SCAN_eV": 2.71}, "lines": [{"line": "Si 2p3/2", "atom": "Si1", "which_is": "Si in SiHMe3, bonded to H and 3 C", "atoms_like_it_with_itself": 1, "bond_lengths_ang": {"H": [1.51], "C": [1.86, 1.86, 1.86]}, "height_over_the_clean_face's_outermost_heavy_atom_ang": 2.6, "doubt": "With a hole in every cell the work function is under 2 eV, so the species probably draws too many electrons. In one such test, putting the holes twice as far apart cut those by 30%, and the line by 0.11 eV.", "binding_energy_eV": {"r²SCAN": 101.85, "RPBE": 101.72, "PBEsol": 101.62}, "shifts": [{"from": "free SiHMe3's Si bonded to H and 3 C", "eV": {"r²SCAN": -0.84, "RPBE": -1.02, "PBEsol": -0.89}, "initial-state_part_in_r²SCAN_eV": 1.41, "final-state_part_in_r²SCAN_eV": -2.25}], "in_r²SCAN": {"bader_charge_without_and_with_the_hole_e": [2.76, 1.7], "species'_gain_of_bader_electrons_with_the_hole": 0.53, "correction_for_the_hole's_images_already_included_eV": -0.03}}, {"line": "C 1s", "atom": "C2", "which_is": "C in SiHMe3, bonded to 3 H and Si", "atoms_like_it_with_itself": 3, "bond_lengths_ang": {"H": [1.09, 1.09, 1.1], "Si": [1.86]}, "height_over_the_clean_face's_outermost_heavy_atom_ang": 2.6, "doubt": "With a hole in every cell the work function is under 2 eV, so the species probably draws too many electrons. In one such test, putting the holes twice as far apart cut those by 30%, and the line by 0.11 eV.", "binding_energy_eV": {"r²SCAN": 285.57, "RPBE": 285.47, "PBEsol": 285.35}, "shifts": [{"from": "free SiHMe3's C bonded to 3 H and Si", "eV": {"r²SCAN": -1.08, "RPBE": -1.25, "PBEsol": -1.15}, "initial-state_part_in_r²SCAN_eV": 1.01, "final-state_part_in_r²SCAN_eV": -2.09}], "in_r²SCAN": {"bader_charge_without_and_with_the_hole_e": [-0.81, -1.47], "species'_gain_of_bader_electrons_with_the_hole": 0.41, "range_of_the_like_atoms'_initial-state_shifts_from_this_one_eV": [-0.09, 0.0], "correction_for_the_hole's_images_already_included_eV": -0.03}}, {"line": "Ta 4f7/2", "atom": "Ta3", "which_is": "surface Ta bonded to H and 5 N", "atoms_like_it_with_itself": 1, "bond_lengths_ang": {"H": [2.0], "N": [2.18, 2.19, 2.22, 2.25, 2.28]}, "height_over_the_clean_face's_outermost_heavy_atom_ang": -0.7, "binding_energy_eV": {"r²SCAN": 23.92, "RPBE": 23.78, "PBEsol": 23.75}, "shifts": [{"from": "the substrate's own line", "eV": {"r²SCAN": -0.1, "RPBE": -0.13, "PBEsol": -0.14}, "initial-state_part_in_r²SCAN_eV": -0.21, "final-state_part_in_r²SCAN_eV": 0.11}], "in_r²SCAN": {"bader_charge_without_and_with_the_hole_e": [1.81, 1.31], "correction_for_the_hole's_images_already_included_eV": 0.0}}], "agreement_of_the_functionals": {"shifts_whose_sign_they_agree_on": 3, "shifts_whose_sign_they_disagree_on": 0, "their_mean_span": "0.13 eV, or 20% of the shifts' mean size"}, "clean_face's_top_atoms'_binding_energies_in_r²SCAN_eV": ["Ta bonded to 5 N, 0.7 Å deep: 23.85"], "structure": {"about": "In Å, with z along the outward normal. The atoms with lines are numbered, and the rest of the species and the slab's nearest atoms follow.", "cell_ang": [[12.409, 0.0, 0.0], [0.0, 12.409, 0.0], [0.0, 0.0, 20.0]], "atoms": ["Si1 0.00 0.00 0.00", "C2 -1.78 0.53 0.01", "Ta3 0.67 0.53 -3.28", "H 0.64 0.51 -1.27", "C 0.24 -1.84 0.08", "H -0.43 -2.36 -0.62", "H 0.02 -2.22 1.08", "H 1.27 -2.12 -0.16", "H -2.42 -0.14 -0.58", "H -1.89 1.55 -0.37", "H -2.19 0.52 1.03", "C 1.01 0.90 1.28", "H 0.92 1.98 1.16", "H 0.67 0.65 2.29", "H 2.06 0.64 1.20", "N 0.60 0.73 -5.45", "N 2.11 2.09 -2.76", "N 2.21 -1.04 -2.97", "N -0.94 -1.05 -3.13", "N -0.99 2.09 -3.16", "N -4.04 -1.03 -2.59", "Ta -2.63 0.45 -3.30", "Ta 2.00 -1.02 -5.30", "Ta -0.74 -0.99 -5.34", "Ta 0.73 -2.67 -3.30", "Ta 3.60 0.64 -3.28", "Ta 2.26 2.08 -5.26", "Ta 0.71 3.60 -3.30", "Ta -1.15 2.07 -5.35", "N -0.99 -4.13 -3.16", "N 2.13 -4.14 -2.56", "N -4.08 2.08 -2.97", "Ta -2.63 -2.49 -3.30"]}, "run_times": ["the ground state of a slab in VASP, in PBEsol and then RPBE and then r²SCAN (110 atoms): 2,227 s on 16 vCPUs (AMD EPYC).", "a core hole of a slab in VASP, in PBEsol and then RPBE and then r²SCAN, 3 runs (110 atoms): 2,778 to 3,501 s each on 16 vCPUs (AMD EPYC, Intel Xeon)."]}